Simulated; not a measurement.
{"formula": "PuMnGe", "space_group": "P6_3/mmc", "property": "Bader charges", "method": {"name": "r²SCAN, with Bader's analysis of the density", "program": "our DFT code", "known_error": "In our tests on over 100 crystals, our DFT code's and VASP's mean charges of an element differed by 0.01 e in the median, and by about 0.3 e at most, in perchlorates, where our DFT code's match a calculation with all the electrons."}, "notes": ["A Bader charge is not an oxidation state: in a salt it's usually smaller, and in an alloy it also counts how the atoms share the space.", "Our own script averages the atoms' charges, and gives any maximum of the density on a bond between two like atoms of a non-metal or metalloid to those atoms.", "Electrons between the atoms, as in an electride, count as an atom's unless the density has a maximum there.", "The values leave out spin–orbit coupling.", "The remaining notes are on the crystal's structure and ground state.", "A partly filled 5f shell has several states in r²SCAN, and a calculation can end in one that is up to 0.1 eV per atom above the lowest, with another gap and another ranking of the magnetic orders. In our tests, r²SCAN's volumes for metals with moments on plutonium ran from 6% too small to 10% too large.", "The ground state's moments on plutonium are the spins alone, without the orbital moments that spin–orbit coupling brings. The real moments on plutonium, and their order, may be quite different, and in many such metals they vanish.", "DFT can miss strong correlation in the 5f bands of plutonium, so the real states at the Fermi level may be quite different.", "r²SCAN can give a metal moments that are too large, or that the real one lacks, and can choose the wrong order.", "r²SCAN's large moments on Mn made several metals' volumes over 5% too large in our tests."], "caution": "The crystal's structure or ground state is in some doubt; see the notes after the results.", "structure": {"cell": {"a": 4.534, "c": 6.575}, "sites": [["Pu", "2a", 0, 0, 0], ["Mn", "2c", "1/3", "2/3", 0.25], ["Ge", "2d", "1/3", "2/3", 0.75]], "relaxed_in": "r²SCAN", "starting_structure": "a calculated one from the Alexandria database"}, "values": {"mean_charges_e": {"Pu": 1.02, "Mn": 0.23, "Ge": -1.25}, "mean_basin_volumes_Å3": {"Pu": 20.9, "Mn": 15.1, "Ge": 22.6}}, "ground_state": {"method": "r²SCAN", "program": "our DFT code", "energy_above_hull_meV_per_atom": 0, "magnetic_order": "ferrimagnetic", "kind_of_order_is_decided_in_this_method": false}, "notes_on_the_results": {"notes": ["The remaining notes are on the crystal's structure and ground state.", "Spin–orbit coupling takes the ground state's density of states at the Fermi level from 1.37 to 0.57 per eV per atom. So large a change may come from a sharp peak, and is then unreliable.", "Its orders lie further apart than couplings of spins could put them, mostly by their fillings of the 5f orbitals, so the order is in doubt."]}, "run_times": {"this_property": ["Our DFT code, r²SCAN single point with Bader charges (6 atoms, 968 k-points, spin-polarised): 79 s on 4 vCPUs (Intel Xeon)."]}}